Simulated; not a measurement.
{"material": "amorphous SiO₂/largely crystalline HfO₂ with an oxide layer of 75% In and 25% Ti", "family": "dipole layers between amorphous silica and largely crystalline hafnia", "design": {"dopant": "In", "codopant": "Ti", "share": 25}, "added_cations_1e14_per_cm2": {"In": 5.44, "Ti": 1.81}, "method": "Learned potentials made this structure. NEP89 quenched the two films, and PET-MAD relaxed them, and then, with every mass set to 25 u, melted the middle of the stack at 5000 K, held it at 3200 K for 4.5 ps, cooled it to 1400 K in 9 ps and then to 100 K, and relaxed it. r²SCAN at 500 eV (PAW, Γ point, dipole correction) then relaxed it for up to 12 steps, towards 0.12 eV/Å. Atoms tagged 0 stayed where the potentials put them, and those tagged 2 moved as one body. The undoped stacks' and crystalline oxides' values were calculated beforehand in the DFT code, with the same PAW files. A threshold shift is the vacuum step of a blank, which is the same stack with a layer of HfO₂, less this stack's.", "check_against_measurements": "This method missed its check: for six elements, differences between mean shifts were 0.32 V off, where 0.25 was allowed and predicting no change gives 0.44. That supports a large change's direction, and not its size. The other quantities are unchecked. No measured shift was compared for In. Measured with Ti alone, in other stacks: about +0.25 V for 1 nm of its oxide (Maeng et al., Applied Physics Letters 96, 082905, 2010).", "limits": "There is no silicon channel, gate metal or fixed charge, and the layer was put at the interface by hand. The potentials have no explicit long-range electrostatics. PET-MAD's energies favour large dipoles more than r²SCAN's do, so it probably exaggerates differences between layers. The slab's free faces can set its gap. The melt's height is fixed by an assumed volume for each oxide, which the added thickness mostly repeats.", "note": "This is one small glass. Its step scatters from glass to glass by 0.6 to 1.2 V, depending on the layer, so only the mean of many is a prediction. A state's shares are as the DFT code divides it among the atoms, and another division would give other shares.", "zero_of_the_shifts": "The blank only adds HfO₂ to HfO₂, which should shift nothing, yet its vacuum step lies 0.26 ± 0.05 V from that of the stack with no layer, for an unknown cause. So the zero of these shifts is unsure by about that much, and those from the blank were mostly more negative than the measured ones. This layer's mean shift is negative from the blank and positive from the stack with no layer, so the calculation doesn't show which way it moves a threshold.", "threshold_shift_of_all_cells_V": {"mean": -0.043, "standard_error": 0.065, "cells": 127, "mean_from_the_stack_with_no_layer": 0.22}, "r2SCAN": {"vacuum_step_hafnia_less_silica_eV": -1.496, "slab_gap_eV": 3.168, "highest_filled_state_shares": {"O": 0.96, "Si": 0.03, "Hf": 0.0, "In": 0.01, "Ti": 0.0}, "lowest_empty_state_shares": {"O": 0.51, "Si": 0.05, "Hf": 0.01, "In": 0.39, "Ti": 0.04}, "threshold_shift_V": 0.528, "largest_force_left_eV_per_angstrom": 0.063, "dopants": {"In": {"effective_coordination_number": 4.5, "oxygen_bond_angstrom": 2.12, "share_of_its_oxygens_on_Si": 0.61, "share_of_its_oxygens_on_Hf": 0.43}, "Ti": {"effective_coordination_number": 4.12, "oxygen_bond_angstrom": 1.857, "share_of_its_oxygens_on_Si": 0.11, "share_of_its_oxygens_on_Hf": 0.67}}, "Si_O_Si_bridges": 39, "oxygens_on_one_Si": 18, "O_O_bonds": 0}, "structure_from_the_learned_potentials": {"cell_angstrom": [10.5, 10.5, 29.0], "elements": "O O O Si O O Si O O Si Si Si O O Si Si O Si O Si O Si Si Si O O Si O Si O O O Si Si O O Si O O Si O O Si O O O O O O O O O O Si O Si Si O O Si O O O O O O O O Si O O O O Hf Hf O O O O O O O O Hf Hf O O Hf O O O Hf O O O O Hf Hf O O O O Hf O Hf O O O Hf O Hf Hf O O O O O Hf Hf Hf O O O Hf Hf O O Hf O Hf O O O Hf O Hf O O O O Hf O Hf O In O Ti O Ti O In O O O In In O O O O In O O In O", "tags": "011011110011110001000010000011011101011110111101000011001110011110001010212112212221211212111111112222111222212212111221122122111222221121122211111111111111111111111", "positions_angstrom": [[9.99, 1.163, 5.302], [8.694, 1.205, 10.03], [9.573, 5.572, 16.155], [6.334, 0.602, 7.092], [10.229, 8.594, 9.271], [7.91, 7.394, 12.058], [6.564, 6.864, 11.315], [1.321, 0.068, 10.544], [8.33, 4.993, 7.795], [7.31, 4.896, 9.059], [1.203, 2.753, 8.681], [5.175, 9.048, 9.802], [6.495, 9.814, 10.62], [1.96, 8.145, 10.467], [10.016, 8.405, 7.683], [2.273, 7.023, 6.912], [2.165, 5.665, 6.014], [4.44, 9.113, 13.751], [5.89, 4.426, 8.378], [10.462, 2.546, 6.092], [2.137, 4.033, 8.084], [7.879, 7.685, 5.869], [4.038, 6.458, 12.366], [8.198, 4.75, 6.178], [9.816, 9.944, 7.182], [5.176, 10.099, 6.54], [4.969, 8.501, 6.762], [7.59, 0.715, 6.074], [9.245, 2.697, 10.495], [7.072, 6.201, 9.944], [8.616, 7.689, 7.307], [9.518, 1.137, 14.468], [8.588, 1.971, 13.409], [0.645, 9.118, 10.527], [2.608, 6.528, 8.437], [8.16, 3.857, 10.048], [9.007, 10.452, 5.857], [0.264, 3.027, 9.985], [3.219, 5.984, 11.062], [7.156, 0.694, 9.923], [4.473, 5.721, 16.928], [3.49, 7.952, 6.318], [4.069, 9.667, 16.621], [10.2, 8.903, 11.829], [4.932, 2.849, 13.609], [3.825, 3.516, 15.809], [8.546, 9.016, 5.105], [9.371, 2.571, 12.105], [6.987, 0.029, 8.457], [0.841, 7.789, 6.962], [8.214, 6.169, 5.335], [1.482, 3.083, 5.731], [5.276, 7.797, 10.869], [3.237, 4.718, 16.726], [6.249, 7.796, 6.024], [5.566, 3.624, 6.98], [2.073, 6.582, 10.021], [0.962, 8.288, 15.982], [2.354, 1.621, 8.884], [2.477, 4.132, 6.499], [10.492, 2.224, 7.674], [5.639, 5.938, 12.333], [3.948, 10.104, 9.878], [3.304, 1.691, 11.363], [1.987, 5.483, 16.011], [5.664, 2.043, 7.292], [4.088, 3.887, 6.351], [4.992, 8.235, 8.351], [2.77, 0.753, 10.205], [6.736, 4.058, 5.931], [3.654, 5.719, 13.791], [9.41, 3.754, 5.748], [3.569, 0.333, 21.881], [9.203, 0.42, 19.733], [2.157, 5.59, 22.366], [0.061, 0.199, 17.479], [2.239, 9.142, 20.192], [8.778, 2.091, 23.845], [8.78, 9.087, 23.846], [4.812, 5.87, 19.541], [1.042, 0.34, 22.08], [6.293, 3.841, 22.081], [0.72, 9.091, 23.892], [6.205, 5.492, 18.09], [10.073, 0.339, 23.473], [2.855, 2.062, 20.118], [4.775, 8.886, 19.885], [2.158, 9.09, 22.366], [8.012, 3.322, 14.107], [8.778, 5.591, 23.848], [10.1, 5.5, 19.424], [9.009, 3.837, 19.839], [7.59, 2.157, 20.194], [1.772, 1.453, 15.265], [7.677, 5.587, 20.271], [3.601, 8.86, 15.202], [3.41, 7.292, 19.787], [8.337, 3.822, 16.029], [8.821, 7.334, 21.888], [3.528, 9.088, 23.839], [8.821, 0.335, 21.889], [0.719, 2.091, 23.893], [0.913, 8.923, 18.07], [5.286, 8.784, 17.123], [3.64, 1.736, 14.815], [6.294, 0.342, 22.08], [3.568, 3.837, 21.882], [1.04, 3.84, 22.078], [4.821, 7.34, 23.467], [0.299, 6.766, 13.922], [7.409, 9.091, 22.373], [2.156, 2.091, 22.365], [7.676, 9.009, 20.292], [5.967, 2.09, 23.894], [5.257, 3.553, 18.66], [2.407, 5.55, 20.347], [8.671, 8.39, 14.829], [4.821, 0.339, 23.466], [10.073, 3.839, 23.472], [6.628, 2.072, 18.309], [5.264, 0.641, 18.835], [1.043, 7.339, 22.079], [6.294, 7.341, 22.082], [3.601, 3.978, 19.765], [4.821, 3.84, 23.466], [5.968, 5.59, 23.895], [7.78, 0.255, 18.33], [6.374, 9.261, 18.726], [7.463, 0.847, 12.893], [7.408, 2.091, 22.372], [3.526, 2.088, 23.836], [3.528, 5.591, 23.837], [0.721, 5.589, 23.892], [10.073, 7.339, 23.472], [6.743, 5.154, 15.978], [8.823, 7.283, 19.631], [3.57, 7.336, 21.881], [7.101, 2.284, 16.46], [10.142, 9.112, 19.694], [8.818, 3.838, 21.889], [7.408, 5.591, 22.374], [5.968, 9.092, 23.894], [3.543, 0.164, 19.741], [10.098, 2.91, 16.583], [0.687, 5.623, 17.696], [6.186, 1.895, 10.314], [0.104, 1.323, 15.99], [0.628, 5.954, 10.461], [9.833, 7.371, 15.628], [3.558, 7.997, 12.871], [7.864, 9.297, 13.189], [7.177, 7.305, 18.362], [2.901, 9.892, 17.757], [10.123, 2.174, 19.689], [5.347, 4.622, 14.592], [5.244, 1.559, 12.046], [2.07, 7.219, 18.3], [2.477, 4.183, 18.071], [9.841, 7.587, 17.729], [7.826, 4.044, 18.168], [2.228, 7.12, 14.729], [4.53, 0.633, 16.125], [4.192, 0.178, 13.413], [10.068, 6.836, 12.004], [5.952, 8.697, 13.705]]}, "structure_after_r2SCAN": {"cell_angstrom": [10.5, 10.5, 29.0], "elements": "O O O Si O O Si O O Si Si Si O O Si Si O Si O Si O Si Si Si O O Si O Si O O O Si Si O O Si O O Si O O Si O O O O O O O O O O Si O Si Si O O Si O O O O O O O O Si O O O O Hf Hf O O O O O O O O Hf Hf O O Hf O O O Hf O O O O Hf Hf O O O O Hf O Hf O O O Hf O Hf Hf O O O O O Hf Hf Hf O O O Hf Hf O O Hf O Hf O O O Hf O Hf O O O O Hf O Hf O In O Ti O Ti O In O O O In In O O O O In O O In O", "tags": "011011110011110001000010000011011101011110111101000011001110011110001010212112212221211212111111112222111222212212111221122122111222221121122211111111111111111111111", "positions_angstrom": [[9.99, 1.163, 5.302], [8.656, 1.185, 9.989], [9.277, 5.188, 16.016], [6.334, 0.602, 7.092], [10.203, 8.562, 9.27], [7.745, 7.387, 12.072], [6.426, 6.823, 11.299], [1.267, 0.015, 10.512], [8.33, 4.993, 7.795], [7.31, 4.896, 9.059], [1.187, 2.761, 8.689], [5.108, 9.034, 9.795], [6.392, 9.819, 10.601], [1.957, 8.081, 10.436], [10.016, 8.405, 7.683], [2.273, 7.023, 6.912], [2.165, 5.665, 6.014], [4.156, 8.868, 13.643], [5.89, 4.426, 8.378], [10.462, 2.546, 6.092], [2.137, 4.033, 8.084], [7.879, 7.685, 5.869], [3.883, 6.201, 12.299], [8.198, 4.75, 6.178], [9.816, 9.944, 7.182], [5.176, 10.099, 6.54], [4.969, 8.501, 6.762], [7.59, 0.715, 6.074], [9.212, 2.656, 10.486], [7.051, 6.187, 9.957], [8.616, 7.689, 7.307], [9.226, 0.881, 14.39], [8.393, 1.787, 13.307], [0.641, 9.044, 10.527], [2.608, 6.528, 8.437], [8.16, 3.853, 10.051], [9.007, 10.452, 5.857], [0.242, 2.997, 10.004], [3.099, 5.786, 10.965], [7.113, 0.683, 9.923], [4.174, 5.32, 16.834], [3.49, 7.952, 6.318], [3.726, 9.379, 16.455], [10.232, 8.801, 11.834], [4.753, 2.559, 13.59], [3.47, 3.176, 15.646], [8.546, 9.016, 5.105], [9.274, 2.434, 12.096], [6.987, 0.029, 8.457], [0.841, 7.789, 6.962], [8.214, 6.169, 5.335], [1.482, 3.083, 5.731], [5.18, 7.776, 10.836], [2.904, 4.365, 16.577], [6.249, 7.796, 6.024], [5.566, 3.624, 6.98], [1.994, 6.52, 9.976], [0.657, 7.923, 15.89], [2.32, 1.614, 8.873], [2.477, 4.132, 6.499], [10.492, 2.224, 7.674], [5.502, 5.823, 12.236], [3.882, 10.092, 9.847], [3.2, 1.652, 11.365], [1.689, 5.156, 15.844], [5.664, 2.043, 7.292], [4.088, 3.887, 6.351], [4.992, 8.235, 8.351], [2.696, 0.722, 10.182], [6.736, 4.058, 5.931], [3.468, 5.436, 13.691], [9.41, 3.754, 5.748], [3.215, -0.135, 21.709], [8.835, -0.04, 19.578], [1.803, 5.122, 22.194], [-0.247, -0.196, 17.371], [1.899, 8.684, 20.012], [8.424, 1.623, 23.673], [8.425, 8.619, 23.675], [4.456, 5.383, 19.44], [0.688, -0.128, 21.908], [5.939, 3.373, 21.909], [0.366, 8.623, 23.72], [5.907, 5.018, 18.057], [9.719, -0.129, 23.301], [2.504, 1.602, 19.95], [4.427, 8.408, 19.668], [1.804, 8.622, 22.194], [7.748, 3.102, 13.994], [8.424, 5.123, 23.676], [9.739, 5.046, 19.267], [8.708, 3.35, 19.688], [7.26, 1.679, 20.021], [1.451, 1.125, 15.14], [7.296, 5.124, 20.072], [3.225, 8.62, 15.038], [3.063, 6.821, 19.628], [8.061, 3.43, 15.943], [8.467, 6.866, 21.716], [3.174, 8.62, 23.667], [8.467, -0.133, 21.718], [0.365, 1.623, 23.722], [0.597, 8.519, 17.959], [4.967, 8.487, 16.885], [3.309, 1.429, 14.608], [5.94, -0.126, 21.908], [3.214, 3.369, 21.711], [0.686, 3.372, 21.906], [4.467, 6.872, 23.296], [-0.006, 6.505, 13.802], [7.055, 8.623, 22.201], [1.802, 1.623, 22.193], [7.326, 8.574, 20.12], [5.613, 1.622, 23.722], [4.917, 3.082, 18.511], [2.04, 5.082, 20.174], [8.372, 8.145, 14.892], [4.466, -0.129, 23.294], [9.719, 3.371, 23.3], [6.303, 1.615, 18.121], [4.932, 0.199, 18.694], [0.689, 6.871, 21.908], [5.94, 6.873, 21.91], [3.242, 3.514, 19.592], [4.467, 3.372, 23.295], [5.614, 5.121, 23.723], [7.441, -0.201, 18.139], [6.033, 8.812, 18.529], [7.266, 0.679, 12.774], [7.054, 1.623, 22.2], [3.172, 1.62, 23.664], [3.174, 5.123, 23.665], [0.367, 5.121, 23.72], [9.719, 6.871, 23.3], [6.479, 4.763, 15.978], [8.475, 6.846, 19.469], [3.216, 6.868, 21.709], [6.836, 1.85, 16.282], [9.797, 8.673, 19.564], [8.464, 3.37, 21.718], [7.054, 5.123, 22.202], [5.614, 8.624, 23.722], [3.217, -0.285, 19.576], [9.837, 2.565, 16.569], [0.354, 5.195, 17.542], [6.158, 1.894, 10.321], [-0.175, 0.984, 15.927], [0.516, 5.939, 10.348], [9.538, 7.012, 15.525], [3.36, 7.717, 12.764], [7.58, 9.183, 13.346], [6.832, 6.872, 18.21], [2.568, 9.514, 17.607], [9.798, 1.696, 19.57], [5.066, 4.313, 14.598], [5.146, 1.382, 11.98], [1.726, 6.782, 18.146], [2.131, 3.777, 17.892], [9.523, 7.173, 17.608], [7.502, 3.542, 18.051], [1.933, 6.807, 14.588], [4.153, 0.365, 15.984], [3.916, -0.088, 13.234], [9.866, 6.784, 11.862], [5.684, 8.514, 13.732]]}, "run_times": ["melt and quench of 2 cells with the learned potential PET-MAD, 64 runs (165 atoms): 2,012 to 5,506 s each on 4 vCPUs (AMD EPYC, Intel Xeon).", "r²SCAN relaxation, 127 runs (165 atoms): 102 to 1,129 s each on 16 vCPUs (AMD EPYC, Intel Xeon).", "HSE06 single point, 4 runs (165 atoms): 474 to 1,427 s each on 16 vCPUs (AMD EPYC, Intel Xeon)."]}